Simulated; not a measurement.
{"formula": "ZrMoO4", "space_group": "C2/m", "property": "lattice thermal conductivity", "of": {"temperature_K": 600}, "method": {"name": "the phonons' Boltzmann equation with three-phonon, four-phonon and isotope scattering but none by spins, and wave-like tunnelling between branches, on forces from r²SCAN+U", "program": "The DFT code, phono3py 4.13 and FourPhonon 1.3, with our own scripts for the force constants", "known_error": "In our test of r²SCAN near 300 K on 44 crystals that are bonded in three dimensions, it lay typically 13% above single crystals' measured values and 50% above polycrystals', and one in ten was off by a factor of 2. None of those was a metal or a magnet, or held hydrogen."}, "notes": ["The crystal is taken as perfectly ordered, and any mixing of its elements on one kind of site, as in a solid solution, would usually lower the conductivity, and greatly if their masses differ widely.", "The conductivity is a mean over directions, for the perfect lattice as it is at 0 K, whether or not that survives to this temperature.", "The force constants were fitted to the forces in 118 randomly displaced supercells, with Born charges found by perturbation theory with PBEsol+U, on the crystal as relaxed in that, with a U of 4.38 eV on Mo.", "The strongest bonds set the cubic forces' share, which says little of a loosely held atom.", "The carriers' medians are weighted by the heat that each mode carries, and that of the free path needn't be the product of the other two. These medians follow whichever modes still carry the heat, so more scattering can raise them.", "Branches are counted from the lowest at each wavevector.", "The phonons' mesh has 2,142 wavevectors, and a listed mode's share of the heat is that of all its equivalent wavevectors together. The modes nearest Γ also stand for the longer waves that the mesh misses, so their shares, and those of the lowest frequencies, depend on the mesh.", "Tunnelling between branches is in the conductivity, and is left out of the shares of the heat and of the medians.", "An element's sites are numbered in the order in which the structure lists them.", "The heat capacity and the diffusivity too are the vibrations' alone.", "Wavevectors q are in the reciprocal axes of the conventional cell.", "The remaining notes are on the crystal's structure and ground state.", "The gap in r²SCAN+U may be too narrow, but a U on Mo or W can also open a gap in a crystal that is really a metal.", "r²SCAN+U can choose the wrong magnetic order, or give one to a crystal that really has none.", "With a U, an order of the d orbitals can distort a crystal far more than it really does."], "caution": "The crystal's structure or ground state is in some doubt; see the notes after the results.", "values": {"conductivity_W_per_m_K": 9.5, "conductivity_by_axis_W_per_m_K": {"a": 7.4, "b": 8.0, "c": 13}, "principal_conductivities_W_per_m_K": [7.2, 8.0, 13], "isotopically_pure_conductivity_W_per_m_K": 9.6, "conductivity_in_100_nm_grains_W_per_m_K": 7.1, "conductivity_by_axis_within_one_100_nm_grain_W_per_m_K": {"a": 5.5, "b": 5.7, "c": 9.9}, "frequency_below_which_heat_is_carried_in_100_nm_grains_cm-1": {"50%": 121, "90%": 294}, "percent_of_heat_by_the_lowest_three_branches_in_100_nm_grains": 66, "lattice_thermal_diffusivity_mm2_per_s": 3.0, "isochoric_heat_capacity_MJ_per_m3_K": 3.13, "heat_carriers": {"median_free_path_nm": 15, "median_speed_km_per_s": 3.9, "median_lifetime_ps": 3.2, "percent_of_heat_capacity_that_carries_half_the_heat": 1.8}, "frequency_below_which_heat_is_carried_cm-1": {"50%": 98, "90%": 267}, "percent_of_heat_by_frequency_cm-1": {"0 to 50": 20, "50 to 100": 31, "100 to 150": 21, "150 to 200": 11, "200 to 250": 6, "250 to 300": 5, "300 to 350": 3, "over 350": 4}, "percent_of_heat_by_branch": {"1": 30, "2": 26, "3": 19, "4": 7, "5": 5, "6": 3, "7 to 18": 11}, "modes_that_carry_the_most_heat": [{"branch": 3, "at": "q = (0, 0, 1/17)", "equivalent_wavevectors": 2, "frequency_cm-1": 57, "speed_km_per_s": 9.3, "lifetime_ps": 24, "percent_of_heat": 2.2}, {"branch": 2, "at": "q = (0, 1/9, 0)", "equivalent_wavevectors": 2, "frequency_cm-1": 23, "speed_km_per_s": 4.0, "lifetime_ps": 120, "percent_of_heat": 1.7}, {"branch": 1, "at": "q = (0, 0, 1/17)", "equivalent_wavevectors": 2, "frequency_cm-1": 23, "speed_km_per_s": 3.9, "lifetime_ps": 100, "percent_of_heat": 1.6}, {"branch": 2, "at": "q = (0, 0, 1/17)", "equivalent_wavevectors": 2, "frequency_cm-1": 24, "speed_km_per_s": 4.0, "lifetime_ps": 92, "percent_of_heat": 1.6}, {"branch": 2, "at": "q = (1/7, 0, 0)", "equivalent_wavevectors": 2, "frequency_cm-1": 27, "speed_km_per_s": 3.7, "lifetime_ps": 89, "percent_of_heat": 1.5}, {"branch": 1, "at": "q = (0, 1/9, 1/17)", "equivalent_wavevectors": 4, "frequency_cm-1": 27, "speed_km_per_s": 3.5, "lifetime_ps": 68, "percent_of_heat": 1.5}, {"branch": 1, "at": "q = (0, 1/9, 0)", "equivalent_wavevectors": 2, "frequency_cm-1": 14, "speed_km_per_s": 2.5, "lifetime_ps": 250, "percent_of_heat": 1.5}, {"branch": 1, "at": "q = (1/7, 1/9, 0)", "equivalent_wavevectors": 4, "frequency_cm-1": 35, "speed_km_per_s": 3.8, "lifetime_ps": 51, "percent_of_heat": 1.4}], "heat_capacity_weighted_anharmonic_linewidth_percent_of_frequency": 4.0, "cubic_forces_at_classical_thermal_displacements_percent_of_harmonic": 20, "four_phonon_percent_of_heat_carrying_phonons_scattering": 9, "tunnelling_percent_of_conductivity": 6}, "structure": {"cell": {"a": 6.772, "b": 6.723, "c": 3.236, "beta": 91.34}, "sites": [["Zr", "2a", 0, 0, 0], ["Mo", "2d", 0, 0.5, 0.5], ["O", "4h", 0, 0.1984, 0.5], ["O", "4i", 0.3116, 0, 0.0122]], "relaxed_in": "r²SCAN+U (U = 2.7 eV on Mo)", "starting_structure": "a calculated one from the Alexandria database"}, "ground_state": {"method": "r²SCAN+U", "program": "dft", "energy_above_hull_meV_per_atom": 67, "magnetic_order": "antiferromagnetic"}, "notes_on_the_results": {"notes": ["The direction of the lowest principal value lies 10° from a.", "The forces are those of the antiferromagnetic state that was calculated, at 0 K. Its spins or orbitals then have less symmetry than the crystal, so the fit averages the force constants over their domains, and misses the harmonic forces by 1.9%. Heat that the spins carry is left out, and so is their scattering of phonons. That scattering would lower the lattice's part, above all where the spins are disordered. In our test at 300 K, MnF₂, MnO and MnTe, and NiO and Fe₂O₃ with a U, came out at 0.7 to 1.4 times their measured conductivities, but Cr₂O₃ at 3.4 times.", "The conductivity would be 10% higher without four-phonon scattering, and 1% lower in the relaxation-time approximation.", "Our own correction for the longest sound waves, which phono3py's mesh samples poorly, gives 9% of the conductivity.", "The grains' walls are taken to scatter every phonon. The conductivity in grains includes 0.56 W/(m K) of tunnelling, which was calculated again with the walls' scattering added to the modes' widths. The values by axis within one grain include tunnelling.", "Tunnelling isn't calculated again for the mean values without four-phonon scattering and with one isotope of each element, but is held at 0.56 W/(m K).", "By the fitted force constants, the lowest optical mode at Γ is 127 cm⁻¹, with 100% of its kinetic energy on O (51% on O1 and 49% on O2); and the lowest mode of the waves that double the cell, at q = (1, 0, 1/2), is 30 cm⁻¹, moving the atoms mostly along b, with 70% of its kinetic energy on Zr and 30% on O (16% on O2 and 14% on O1). Under 40 cm⁻¹ the fit can be off by tens of cm⁻¹, and can hide a weak instability. A mode can be low because its atoms are heavy, so these shares needn't show which atom is held most loosely.", "A separate calculation of its harmonic spectrum, by frozen waves, found no imaginary mode at its own wavevectors.", "The remaining notes are on the crystal's structure and ground state.", "The crystal's relaxation began in space group Cmmm with 6 atoms in the primitive cell, and didn't keep that symmetry.", "A U works against bonds between atoms of Mo or W, and favours moments in their place. In this crystal, atoms of Mo or W have moments, and their polyhedra share edges or faces. Not all such neighbours really bond. But if these do, their moments, their couplings and the gap may be false, and a form with shorter bonds may be more stable. An oxide may also seem much more stable than it is: of 36 with such moments, the U lowered the energy above the hull in 28, and by over 100 meV per atom in 11."]}, "run_times": {"this_property": ["Drawing of randomly displaced supercells: 2 s on 4 vCPUs (Intel Xeon).", "r²SCAN+U single point, 122 runs (spin-polarised): from 15 s (48 atoms, 10 k-points) to 95 s (60 atoms, 3×3×3 k-mesh) on 16 vCPUs, summing to 57 min.", "PBEsol+U single point, 4 runs (12 atoms, spin-polarised): from 8 s (32 k-points, light settings) to 16 s (70 k-points) on 4 vCPUs (AMD EPYC), summing to 47 s.", "PBEsol+U search for the lowest filling of the orbitals, 2 runs (12 atoms, 18 k-points, spin-polarised, light settings): 3 to 17 s each on 4 vCPUs (AMD EPYC).", "PBEsol+U relaxation, 2 runs (12 atoms, spin-polarised): 18 s (70 k-points, 9 steps) and 18 s (252 k-points, 2 steps) on 16 vCPUs (AMD EPYC).", "PBEsol+U single point with band energies, 4 runs (12 atoms, 252 k-points, spin-polarised): from 10 s (bands at 15 k-points) to 19 s (bands at 45 k-points) on 16 vCPUs (AMD EPYC), summing to 61 s.", "PBEsol+U DFPT permittivity and Born charges with their ground state (12 atoms, 96 k-points, further k-points of its own for the field's response, spin-polarised): 61 s on 16 vCPUs (AMD EPYC).", "phono3py and FourPhonon, phonon Boltzmann transport with three-phonon scattering and randomly sampled four-phonon processes, after a fit of force constants to given forces (6 atoms, 2,142 three-phonon q-points): 9.4 min on 16 vCPUs (AMD EPYC).", "Together these used 19 vCPU-hours."]}}